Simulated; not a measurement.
{"formula": "GdVO4", "space_group": "I4_1/amd", "property": "relaxed structure and ground state", "method": {"name": "revPBE+D3", "program": "dft", "in_general": "The crystal is relaxed with density functional theory in a plane-wave PAW code, using revPBE+D3, with spin. That is revPBE, a GGA functional, with the D3(BJ) correction for dispersion forces. DFT starts from a learned potential's guess (PET-MAD or PET-OMat) where that lies near the starting structure, and from the starting structure too where the guess goes far. A few collinear magnetic orders are tried wherever a moment survives, and the relaxation keeps the starting symmetry unless such an order lowers it. All this is at 0 K, for perfectly ordered crystals, without zero-point energy, spin–orbit coupling or a Hubbard U."}, "values": {"volume_Å3_per_atom": 13.81, "density_g_per_cm3": 5.46, "formation_energy_eV_per_atom": -2.904, "band_gap_eV": 3.0, "least_direct_gap_eV": 3.0, "magnetic_order": "antiferromagnetic", "net_spin_moment_μB_per_formula_unit": 0.0, "largest_atomic_spin_moment_μB": 6.82}, "structure": {"origin_choice": 2, "cell": {"a": 7.217, "c": 6.362}, "sites": [["Gd", "4a", 0, 0.75, 0.125], ["V", "4b", 0, 0.25, 0.375], ["O", "16h", 0, 0.0662, 0.2036]], "relaxed_in": "revPBE+D3", "starting_structure": "a measured one from the Crystallography Open Database", "before_relaxation": {"space_group": "I4_1/amd", "origin_choice": 2, "cell": {"a": 7.19, "c": 6.33}, "sites": [["Gd", "4a", 0, 0.75, 0.125], ["V", "4b", 0, 0.25, 0.375], ["O", "16h", 0, 0.06, 0.225]]}}, "measured": ["Measured at an unlisted temperature: a = 7.190 Å and c = 6.330 Å (Milligan and Vernon, Journal of Physical Chemistry 56, 145, 1952; COD 1527824). The relaxed volume is 1.3% larger. In the measured cell, the relaxed fractional coordinates put every atom within 0.15 Å of its measured place."], "notes_on_the_results": {"notes": ["Relaxed GdVO₄: space group I4_1/amd, 12 atoms in the primitive cell, 13.81 Å³ per atom, 5.46 g/cm³", "Neighbours: Gd has 8 O (4 at 2.34 and 4 at 2.48 Å) [distorted GdO₈ triangular dodecahedron]. V has 4 O at 1.72 Å [VO₄ tetrahedron, angles 101 to 114°]. O has 1 V at 1.72 Å and 2 Gd at 2.34 and 2.48 Å. The shortest Gd–V distance is 3.18 Å, Gd–Gd 3.94 Å and V–V 3.94 Å.", "DFT ends in this structure both from the starting structure and from a learned potential's guess.", "Formation energy: −2.904 eV per atom, from hcp Gd (space group P6_3/mmc, antiferromagnetic in revPBE+D3, unlike the real metal), bcc V (space group Im-3m) and O₂ molecules.", "Magnetism: antiferromagnetic, with no net moment. Spins are opposed in all of the Gd–Gd pairs at 3.94 Å. The spins form alternating (110) layers, 2.6 Å apart. The moments within atomic spheres, whose radii are about 0.4 of each atom's shortest bond and so grow with it, are Gd ±6.82 μB.", "This is the lowest state found from six collinear starts. On the structure relaxed from parallel spins, rougher runs with fewer k-points give the states these energies in meV per Gd, by the share of Gd–Gd pairs that are opposed: this order (all at 3.94 Å, all at 5.98 Å and none at 6.01 Å), −2.2; 3/4 at 3.94 Å, 1/4 at 5.98 Å and half at 6.01 Å, −1.6; half at 3.94 Å, half at 5.98 Å and half at 6.01 Å, −1.2; half at 3.94 Å, half at 5.98 Å and all at 6.01 Å, −1.1; parallel, 0. With the full k-points, and relaxed only where that promised a gain, this state lies 2.2 meV per Gd below parallel spins. Relaxing this order promised next to no gain, so its structure is the one to which the parallel start relaxed. The list leaves out further states, from −0.7 up.", "Band gap (revPBE+D3): 3.00 eV, direct, at Γ."]}, "run_times": {"this_calculation": ["revPBE+D3 single point, 10 runs (spin-polarised): from 6 s (12 atoms, 32 k-points, light settings) to 15 s (12 atoms, 6×6×6 k-mesh) on 4 vCPUs (AMD EPYC), summing to 91 s.", "revPBE+D3 relaxation, 2 runs (12 atoms, spin-polarised, 6 steps): 10 s (4×4×4 k-mesh) and 10 s (32 k-points) on 4 vCPUs (AMD EPYC).", "revPBE+D3 single point with band energies, 2 runs (12 atoms, 6×6×6 k-mesh, spin-polarised): 14 s (bands at 4 k-points) and 25 s (bands at 60 k-points) on 4 vCPUs (AMD EPYC).", "s-dftd3, D3 dispersion energies at several volumes (12 atoms): 1 s on 4 vCPUs (Intel Xeon).", "Together these used 10 vCPU-minutes."]}}